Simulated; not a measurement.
{"formula": "KBO2", "space_group": "R-3c", "property": "relaxed structure and ground state", "method": {"name": "MS2", "program": "VASP 6.6.1", "in_general": "The crystal is relaxed with density functional theory in VASP, a plane-wave PAW code, using MS2, a meta-GGA functional, with spin. DFT starts from a learned potential's guess (PET-MAD or PET-OMat) where that lies near the starting structure, and from the starting structure too where the guess goes far. A few collinear magnetic orders are tried wherever a moment survives, and the relaxation keeps the starting symmetry unless such an order lowers it. All this is at 0 K, for perfectly ordered crystals, without zero-point energy, spin–orbit coupling, a Hubbard U or long-range dispersion forces. VASP gives the energies, forces and stresses, and our own optimiser moves the atoms and the cell, with the stress corrected for the finite cutoff. In our tests, runs on one structure settled in states up to 0.17 eV per atom apart, and volumes were up to 8% too small."}, "values": {"volume_Å3_per_atom": 14.28, "density_g_per_cm3": 2.38, "formation_energy_eV_per_atom": -2.333, "band_gap_eV": 4.54, "least_direct_gap_eV": 4.54, "magnetic_order": "none"}, "structure": {"cell": {"a": 12.736, "c": 7.316}, "sites": [["K", "18e", 0.4393, 0, 0.25], ["B", "18e", 0.113, 0, 0.25], ["O", "18e", 0.216, 0, 0.25], ["O", "18e", 0.8913, 0, 0.25]], "relaxed_in": "MS2", "starting_structure": "a measured one from the Crystallography Open Database", "before_relaxation": {"space_group": "R-3c", "cell": {"a": 12.76, "c": 7.34}, "sites": [["K", "18e", 0.4387, 0, 0.25], ["B", "18e", 0.1111, 0, 0.25], ["O", "18e", 0.2157, 0, 0.25], ["O", "18e", 0.8916, 0, 0.25]]}}, "measured": ["Measured at an unlisted temperature: a = 12.760 Å and c = 7.340 Å (Schneider and Carpenter, Acta Crystallographica B 26, 1189, 1970; COD 2106433). The relaxed volume is 0.7% smaller. In the measured cell, the relaxed fractional coordinates put every atom within 0.03 Å of its measured place."], "notes_on_the_results": {"notes": ["Relaxed KBO₂: space group R-3c, 24 atoms in the primitive cell, 14.28 Å³ per atom, 2.38 g/cm³", "Neighbours: K has 7 O at 2.76 to 2.84 Å. B has 3 O (1 at 1.31 and 2 at 1.41 Å). O1 has 1 B at 1.31 Å and 5 K (2 at 2.79, 2 at 2.83 and 1 at 2.84 Å). O2 has 2 B at 1.41 Å (124° apart) and 2 K at 2.76 Å. The shortest K–B distance is 3.10 Å and K–K 3.38 Å.", "Formation energy: −2.333 eV per atom, from bcc K (space group Im-3m), α-rhombohedral B (space group R-3m) and O₂ molecules.", "Magnetism: no moments survive from a start with parallel spins.", "Band gap (MS2): 4.54 eV, direct, at Γ."]}, "run_times": {"this_calculation": ["VASP, MS2 single point, 2 runs (24 atoms): 5.8 min (3×3×3 k-mesh, spin-polarised, light settings) and 6.2 min (4×4×4 k-mesh) on 4 vCPUs.", "The learned potential PET-OMat, finite-difference Hessian to precondition DFT's relaxation (24 atoms): 9 s on 4 vCPUs (Intel Xeon).", "VASP, MS2 relaxation (24 atoms, 3×3×3 k-mesh, 3 steps): 3.0 min on 16 vCPUs (AMD EPYC).", "VASP, MS2 single point with band energies (24 atoms, 28 k-points, bands at 53 k-points): 6.8 min on 16 vCPUs (AMD EPYC).", "Together these used 3.4 vCPU-hours."]}}